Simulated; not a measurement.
{"formula": "Fe2WAl", "space_group": "P4/mmm", "property": "relaxed structure and formation energy", "method": {"name": "r²SCAN", "program": "dft", "known_error": "On magnetic metals in our tests, it missed measured formation enthalpies by 0.08 eV per atom and volumes by 2% on average. Its competing phases and elements may have used any of our builds. Put on one zero, their energies agreed within 0.13 meV per atom in nine of ten, but about one magnetic run in fifty ended in another state."}, "notes": ["A learned potential took the relaxation's first steps, and DFT finished it. No distortion of lower symmetry was looked for, except any that an order of spins or orbitals brings, so the crystal may be unstable against one.", "The values with spin–orbit coupling rest on a further run, with no atom moved and the spins started along c. All the others leave it out.", "The hull is built from a list of measured and predicted phases of these elements, in the same method. Most of those were relaxed by a learned potential and then loosely by DFT, which in a few left the potential's cell as it was.", "In our tests the cohesive energies of 22 transition metals missed by 0.4 eV per atom on average, and a compound carries its elements' errors in proportion.", "The states at the Fermi level are averaged over about 0.1 eV.", "r²SCAN puts the magnetic metals Cr, Fe and Co too low in energy beside many of their compounds, so one that has been made can seem unstable, most of all where that element is among its competing phases. In our tests, the formation energies of CoSb, Co₂P, Zr₂Co, HfCo₂, FeGe, FeSi and Cr₃Si lay about 0.1 to 0.2 eV per atom above measured ones, but those of Pt's alloys with Cr or Fe (CrPt₃, FePt, FePt₃ and Fe₃Pt) lay about as far below.", "r²SCAN can give a metal moments that are too large, or that the real one lacks, and can choose the wrong order."], "structure": {"cell": {"a": 2.937, "c": 6.037}, "sites": [["Fe", "2g", 0, 0, 0.2547], ["W", "1c", 0.5, 0.5, 0], ["Al", "1d", 0.5, 0.5, 0.5]], "relaxed_in": "r²SCAN", "before_relaxation": {"source": "a calculated one from the Open Quantum Materials Database", "space_group": "P4/mmm", "cell": {"a": 2.876, "c": 6.005}, "sites": [["Fe", "2g", 0, 0, 0.2586], ["W", "1c", 0.5, 0.5, 0], ["Al", "1d", 0.5, 0.5, 0.5]]}}, "values": {"formation_energy_eV_per_atom": -0.036, "energy_above_hull_meV_per_atom": 134, "cohesive_energy_eV_per_atom": 5.26, "band_gap_eV": 0.0, "states_at_fermi_level_per_eV_per_atom": 0.45, "unenhanced_sommerfeld_coefficient_mJ_per_K2_per_mol_of_atoms": 1.05, "density_g_per_cm3": 10.28, "volume_Å3_per_atom": 13.02, "magnetic_order": "antiferromagnetic", "kind_of_order_is_decided_in_this_method": true, "net_moment_μB_per_formula_unit": 0.0, "formation_energy_with_spin_orbit_eV_per_atom": -0.03, "band_gap_with_spin_orbit_eV": 0.0, "states_at_fermi_level_with_spin_orbit_per_eV_per_atom": 0.45, "dimensions_of_bonding": 3, "is_polar": false, "nearest_neighbours_Å": {"Fe–Al": 2.55, "Fe–W": 2.58}, "neighbours": {"Fe": "4 Al at 2.55 Å, 4 W at 2.58 Å and 5 Fe (4 at 2.94 and 1 at 2.96 Å)", "W": "8 Fe at 2.58 Å, 4 W at 2.94 Å and 2 Al at 3.02 Å", "Al": "8 Fe at 2.55 Å, 4 Al at 2.94 Å and 2 W at 3.02 Å"}, "lowest_mixture_of_other_formulas": [{"formula": "Fe2Al", "space_group": "P-3m1", "share_of_atoms": 0.75, "formation_energy_eV_per_atom": -0.227, "structure_is_from": "Alexandria"}, {"formula": "W", "share_of_atoms": 0.25}], "energy_above_that_mixture_meV_per_atom": 134}, "notes_on_the_results": {"notes": ["The formation energy is relative to ferromagnetic bcc Fe, bcc W and fcc Al.", "Another structure of this formula, one from the Materials Project in space group Fm-3m, lies 70 meV per atom below the crystal. That structure has a formation energy of −0.106 eV per atom and 12.8 Å³ per atom, and is listed with 4 atoms in its primitive cell. On its own mesh of k-points, that structure's gap is zero in r²SCAN."]}, "run_times": {"relaxation_and_ground_state": ["The learned potential PET-OMat, first guess at the structure, which DFT may not use (4 atoms): 8 s on 4 vCPUs (AMD EPYC).", "r²SCAN single point, 33 runs: from 4 s (4 atoms, 192 k-points, spin-polarised) to 19 s (8 atoms, 300 k-points, spin-polarised, light settings) on 4 vCPUs, summing to 5.7 min.", "r²SCAN single point, 7 runs (spin-polarised): from 11 s (16 atoms, 216 k-points, light settings) to 20 s (16 atoms, 432 k-points) on 16 vCPUs (AMD EPYC), summing to 96 s.", "r²SCAN relaxation, 3 runs (4 atoms, spin-polarised, 6 steps): from 14 s (726 k-points) to 22 s (810 k-points) on 4 vCPUs (AMD EPYC), summing to 54 s.", "r²SCAN relaxation, 11 runs (spin-polarised): from 9 s (8 atoms, 392 k-points, 5 steps) to 26 s (16 atoms, 200 k-points, 6 steps) on 16 vCPUs (AMD EPYC), summing to 2.6 min.", "r²SCAN single point with band energies (8 atoms, 800 k-points, bands at 184 k-points, spin-polarised): 14 s on 16 vCPUs (AMD EPYC).", "r²SCAN single point with density of states (8 atoms, 243 k-points, 1,944-point k-mesh for the density of states, spin-polarised): 12 s on 16 vCPUs (AMD EPYC).", "r²SCAN+SOC single point with density of states (8 atoms, 243 k-points, 1,944-point k-mesh for the density of states): 21 s on 16 vCPUs (AMD EPYC).", "Together these used 1.8 vCPU-hours."]}}